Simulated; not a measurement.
{"formula": "Ba3P4", "space_group": "Fdd2", "property": "electric field gradients and quadrupole couplings", "method": {"name": "r²SCAN+rVV10", "program": "dft", "known_error": "In our tests on 74 crystals, 83 quadrupole couplings of various elements lay typically 10% from the measured ones, and within 25% four times in five, though small ones can be far off."}, "notes": ["The gradients are for atoms at rest. Vzz is the tensor's principal value of largest size. A coupling is the size of eQVzz/h, for the isotope's tabulated quadrupole moment Q (Stone, IAEA, INDC(NDS)-0833, 2021). A site's number counts its element's sites in the structure's order."], "caution": "The crystal's structure or ground state is in some doubt; see the notes after the results.", "structure": {"cell": {"a": 14.834, "b": 18.187, "c": 6.189}, "sites": [["Ba", "8a", 0, 0, 0], ["Ba", "16b", 0.0054, 0.1692, 0.4922], ["P", "16b", 0.0779, 0.4968, 0.0066], ["P", "16b", 0.097, 0.173, 0.9801]], "relaxed_in": "r²SCAN+rVV10", "starting_structure": "a measured one from the Crystallography Open Database"}, "values": {"sites": {"Ba1": {"Vzz_1e21_V_per_m2": 9.24, "asymmetry": 0.41, "Vzz_axis": "towards a neighbouring P", "isotope": "137Ba", "quadrupole_coupling_size_MHz": 52.8, "highest_NQR_line_MHz": 27.1}, "Ba2": {"Vzz_1e21_V_per_m2": -5.05, "asymmetry": 0.3, "Vzz_axis": "at 57° to its shortest bond (to P)", "isotope": "137Ba", "quadrupole_coupling_size_MHz": 28.8, "highest_NQR_line_MHz": 14.6}, "P1": {"Vzz_1e21_V_per_m2": -10.1, "asymmetry": 0.78}, "P2": {"Vzz_1e21_V_per_m2": 10.6, "asymmetry": 0.12}}}, "ground_state": {"method": "r²SCAN+rVV10", "program": "dft", "energy_above_hull_meV_per_atom": 0, "magnetic_order": "none"}, "notes_on_the_results": {"notes": ["The remaining notes are on the crystal's structure and ground state.", "At its size, the gap in r²SCAN+rVV10 is typically 20 to 40% too narrow, by our tests, and can be under half the real one."]}, "run_times": {"this_property": ["r²SCAN+rVV10 single point with electric field gradients (14 atoms, 96 k-points): 48 s on 4 vCPUs (AMD EPYC)."]}}